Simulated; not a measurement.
{"formula": "Pr4CuBr5", "space_group": "C2/m", "property": "optical response and colour of a metal", "method": {"name": "r²SCAN+rVV10", "program": "our DFT code", "known_error": "In our tests on 21 metals, its reflectance near 633 nm missed the measured one by 4 percentage points in the median, but by 19 to 28 in copper, TiN and AuAl₂, and in an earlier test by 38 in VN."}, "notes": ["The spectrum is that of independent particles, without local fields or spin–orbit coupling. The free electrons' damping isn't calculated, but taken as 0.1 eV. The transitions between bands are smeared by 0.1 eV, and their lifetimes, which would smooth peaks and dips, are left out.", "A reflectance is a flat surface's at normal incidence, and the colour is that of its mirror reflection in daylight. They and ε are means over polarisations. The film is free-standing and has that mean ε, and the sunlight is AM1.5G. The sphere is far smaller than the wavelength, and a value for a range is a mean over photon energy. The dip is the lowest clear local minimum from 390 to 750 nm, and its place is only rough.", "The 4f electrons of Pr are held in the core, so every transition from or to them is missing.", "The lowest plasmon is taken as the first energy at which ε₁ rises through zero with an ε₂ under 2, or under 5 if that zero is sharp. The strongest peak of energy loss can lie far higher. Over 8 eV ε₁ often grazes zero, so the plasmon can be many eV wide, and another zero could have counted. Its energy hasn't been tested against measurement.", "The remaining notes are on the crystal's structure and ground state.", "Pr is calculated as trivalent, with its 4f electrons held in the core, so their moment and levels are left out. Its PAW file is pslibrary's, regenerated with an added f projector that was set by agreement with VASP.", "r²SCAN binds monovalent Cu in halides too weakly against divalent Cu and the metal, by 0.3 to 0.5 eV for each Cu atom in our tests against measurement. So it makes the real CuCl, CuBr and CuI unstable, and halides with less Cu too stable."], "structure": {"cell": {"a": 18.49, "b": 4.066, "c": 8.626, "beta": 104.13}, "sites": [["Pr", "4i", 0.1587, 0, 0.0794], ["Pr", "4i", 0.4953, 0, 0.7708], ["Cu", "2a", 0, 0, 0], ["Br", "2c", 0, 0, 0.5], ["Br", "4i", 0.3323, 0, 0.1844], ["Br", "4i", 0.3264, 0, 0.6551]], "relaxed_in": "r²SCAN+rVV10", "starting_structure": "a calculated one from the Alexandria database"}, "values": {"unscreened_plasma_energy_of_free_electrons_eV": 1.18, "least_unscreened_plasma_energy_over_polarisations_eV": 0.68, "polarisation_of_plasmon_and_onset": "in the direction in which the crystal conducts best", "lowest_plasmon_eV": 10.19, "interband_onset_eV": null, "reflectance_percent": {"450 nm": 20, "550 nm": 18, "633 nm": 17, "650 nm": 16}, "permittivity_at_633_nm": {"ε1": 3.7, "ε2": 3.2}, "dip_in_reflectance": {"wavelength_nm": 670, "reflectance_percent": 15}, "interband_ε2": {"0.5 eV": 27, "0.75 eV": 17, "1 eV": 7.5, "1.25 eV": 4.4, "1.5 eV": 3.7, "2 eV": 3.2, "3 eV": 3.2, "5 eV": 2.8}, "colour_CIELAB": {"L*": 50, "a*": -3, "b*": -4, "C*": 4}, "sunlight_absorbed_by_an_opaque_piece_percent": 70, "daylight_through_a_10_nm_film_percent": 70, "width_of_hyperbolic_range_eV": 0.35, "absorption_of_a_small_sphere_in_water_um2_per_um3": {"400 to 700 nm": 13, "700 to 1350 nm": 16}, "mean_interband_ε2_from_800_to_2500_nm": 11}, "ground_state": {"method": "r²SCAN+rVV10", "program": "our DFT code", "energy_above_hull_meV_per_atom": 7, "magnetic_order_without_4f_moments": "none"}, "notes_on_the_results": {"notes": ["The free electrons' plasma energy is 1.18 eV (1.6 at 4° from a, 1.1 along b and 0.7 nearly perpendicular to the ab plane). The plasmon is given for light polarised in the direction in which the crystal conducts best. That polarisation's ε₁ first rises through zero at 1.39 eV, but with an ε₂ of 3.2 that is too damped to count as a plasmon. With such a loss a zero counts only if its width is under a fifth of its energy, and this one's width is 0.82 eV. The lowest zero that is sharp, or has little loss, is the plasmon at 10.19 eV.", "Up to 8 eV, the mean ε₂ of the transitions between bands has a local peak of 4.6 at 3.6 eV. For light polarised in the direction in which the crystal conducts best, the ε₂ of the transitions between bands is already over 1 at 0.3 eV, the lowest energy that is looked at, so no onset is given. A clear window, in which it stays under 1 just above the plasmon, is looked for only where the plasmon lies under 5 eV.", "At 633 nm, by axis, ε is 2.5 + 2.3i along b, 3.1 + 2.4i at 13° from a and 5.4 + 4.8i at 27° from c. Depending on the polarisation, the reflectance runs from 12 to 24%, a contrast of 12 points.", "Between 0.5 and 5 eV, a small sphere of it in water absorbs with its most prominent peak at 4.08 eV, where its cross-section for each volume is 38 μm² per μm³ and ε is 0.73 + 2.9i for the polarisation that absorbs most. The sphere's plasmon needs ε₁ near −3.5 and a small ε₂.", "From 0.65 eV to 1.00 eV the crystal is hyperbolic: ε₁ is negative for one polarisation and positive for another, and in both larger in size than ε₂. The loss matters least at 0.80 eV, where ε is −12 + 10i along a and 6.2 + 4.1i perpendicular to the ab plane. Its lower end is set by the positive ε₁, and just beyond it ε is 5.6 + 5.6i perpendicular to the ab plane. Its upper end is set by the negative ε₁, and just beyond it ε is −5.4 + 5.5i at 3° from a. The next widest such range is from 1.04 to 1.36 eV."]}, "run_times": {"this_property": ["Our DFT code, r²SCAN+rVV10 single point with independent-particle optics (10 atoms, 192 k-points, 96-point k-mesh for the optics, 155 bands, k·p interpolation between the k-points): 80 s on 16 vCPUs (Intel Xeon)."]}}